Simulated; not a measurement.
{"formula": "BaHfN2", "space_group": "P4/nmm", "property": "point defect", "of": {"defect": "Ba vacancy"}, "method": {"name": "r²SCAN supercell at one k-point, searched from several starting structures in PBEsol, corrected for its size, and set against HSE06's band edges", "program": "VASP 6.6.1, with our DFT code for the band edges and the permittivity, and pydefect 0.10.1 for the correction", "known_error": "This sort of defect wasn't checked systematically, but donors' levels deeper than 0.1 eV were 0.4 eV from measured ones on average, and anion vacancies' 0.6 eV, and localised holes were up to 0.8 eV too deep; formation energies were 0.5 eV off for Schottky and Frenkel pairs, nearly all in halides, and a like calculation of neutral oxygen vacancies was 0.8 eV off."}, "notes": ["Charges from +2 to −2 were calculated, in a supercell of 64 atoms whose images lie 11.7 Å apart. There, at one mean-value k-point, away from Γ, VASP relaxed 13 defect structures with PBEsol, and then, with r²SCAN, the best at each charge that the defect held. A relaxation stops, often at its first step in the second functional, once it is predicted to gain under 4 meV more in the first or 8 meV in the second, and that gain is counted. One that runs out of steps may have up to 50 meV left. The size correction (after Kumagai and Oba) uses a static permittivity of 20 to 31 by axis.", "At a charge of 0 or above, the vacancy's holes can bond the anions around it in many ways. So further starting structures brought those anions together, or moved one towards the empty site. The most promising new structures, if any, were also relaxed in r²SCAN, and count where it finds them clearly lower. A still lower one isn't ruled out.", "N₂ is taken as no richer than at 1000 K and 1 bar, and all else is at 0 K.", "The remaining notes are on the crystal's structure and ground state.", "The gap in r²SCAN is typically 20 to 30% too narrow, by our tests."], "caution": "Some of these results are doubtful; see the notes after them.", "values": {"host_band_gap_eV": 2.29, "stable_charges": [0, -1, -2], "further_charges_may_be_stable": true, "transition_levels": [{"charges": "0/-1", "above_valence_band_eV": null, "below_conduction_band_eV": null}, {"charges": "-1/-2", "above_valence_band_eV": 0.4, "below_conduction_band_eV": 1.88}], "formation_energy_with_fermi_level_at_valence_band_top_eV": {"0": null, "-1": 4.75, "-2": 5.15}, "formation_energy_with_fermi_level_in_mid_gap_eV": 2.87, "growth_for_these_energies": {"favours_the_defect": "most", "chemical_potentials_from_elements_at_0_K_eV": {"Ba": -1.24}, "in_equilibrium_with": ["N₂ gas at 1000 K and 1 bar", "solid Hf₃N₄ from the Materials Project"]}, "opposite_growth": {"chemical_potentials_from_elements_at_0_K_eV": {"Ba": 0.0}, "in_equilibrium_with": ["elemental Ba"], "adds_to_formation_energy_eV": 1.24}, "unpaired_electrons": {"-1": 1, "-2": 0}}, "structure": {"origin_choice": 2, "cell": {"a": 4.132, "c": 8.394}, "sites": [["Ba", "2c", 0.25, 0.25, 0.3486], ["Hf", "2c", 0.25, 0.25, 0.9145], ["N", "2a", 0.75, 0.25, 0], ["N", "2c", 0.25, 0.25, 0.679]], "relaxed_in": "r²SCAN", "starting_structure": "a calculated one from the Materials Project"}, "ground_state": {"method": "r²SCAN", "program": "our DFT code", "energy_above_hull_meV_per_atom": 0, "magnetic_order": "none"}, "notes_on_the_results": {"notes": ["Aligned by the mean electrostatic potential, HSE06's valence-band top lies 0.46 eV below r²SCAN's, and its conduction-band bottom 0.12 eV above r²SCAN's, whose gap is 1.70 eV with the supercell's settings. These values leave out spin–orbit coupling, which narrows the ground state's gap by 0.07 eV. Unless it is said below, a deep level stays put while those edges move, so its depth changes by that edge's shift.", "The level (0/−1) isn't given: a further hole may well be held like the one before it, but this method can't show how deeply. At the level (−1/−2) the hole is localised on a pair of N that were 5.50 Å apart, though it is at the point of spreading. Its energy is taken from the orbital that it empties, in the distorted cell with that orbital filled, since r²SCAN would spread it out, and moves with the valence-band top from r²SCAN to HSE06. In our tests holes that spread this far over their neighbours came out 0.2 to 0.3 eV too deep in a cell of the usual size. It isn't known whether the defect can turn positive.", "At a charge of −2, its 5 nearest N (at first 2.77 to 2.93 Å away) move about 0.15 Å outwards. At a charge of −1 the defect has the localised hole. It is shared by two N, which close from 5.50 to 5.31 Å and hold 32% and 25% of its orbital.", "The following capture's numbers are only for information, and aren't settled, since the carrier is loosely trapped, and in GaN such a one's emission came out 0.8 eV too low. At a charge of −1 the defect can capture an electron from the conduction-band bottom, which frees 1.88 eV. The atoms then move, by 2.5 amu^½ Å in mass-weighted distance, and give 0.57 eV to phonons, so the emission peaks at 1.31 eV. Of that relaxation, 0.26 eV is the correction for the cell's size, mostly for the ions' polarisation beyond it. The motion and its forces are only those within the cell. By the forces that set off that motion, the phonons' mean energy is 50 meV, and so the Huang–Rhys factor is 12. That makes the band 0.40 eV wide at half its height in the cold, and 0.46 eV at 300 K. The two states' parabolas cross 0.74 eV up, which is the classical barrier to capture without light. Any error in HSE06's gap passes into these energies.", "These further numbers aren't settled. A state at a charge of 0 isn't counted, since this method can't put a further, loosely held hole on the same footing as the trapped first one. If it is counted, then by r²SCAN's own states, at 0, −1 and −2, without the trapped one, (0/−1) lies 0.16 eV inside the valence band. A carrier in a wide orbital is counted from its band edge there, and moves with it from r²SCAN to HSE06. The energy of so spread a hole depends on the cell. At its one k-point, the perfect crystal's highest filled level lies 0.19 eV below the valence-band top.", "With the Fermi level at the valence-band top, Hf on Ba's site and a distant vacancy of Hf together cost 1.0 eV less, so there this vacancy may turn into such a pair.", "These numbers aren't settled, and are only for information. With the Fermi level at the valence-band top, the formation energy came out at 4.73 eV or less at a charge of 0. A bound isn't a run's energy, but that of the next charge with a weakly bound carrier added."]}, "run_times": {"this_property": ["Our DFT code, r²SCAN single point (8 atoms, 64 k-points): 10 s on 4 vCPUs (Intel Xeon Platinum 8488C).", "Our DFT code, HSE06 single point with band energies (8 atoms, 64 k-points, bands at 1 k-point): 25 s on 16 vCPUs (AMD EPYC).", "Our DFT code, r²SCAN single point with band energies (8 atoms, 128 k-points, bands at 4 k-points): 8 s on 4 vCPUs (AMD EPYC).", "Our DFT code, r²SCAN DFPT Γ-point phonons, permittivity and Born charges with their ground state (8 atoms, 100 k-points, further k-points of its own for the field's response): 25 s on 16 vCPUs (AMD EPYC).", "pydefect, finite-size charge corrections, 15 runs: 2 to 3 s each on 4 vCPUs, summing to 32 s.", "Its runs, timed or not, include those on the perfect crystal, and any on an element, but not those behind its hull of competing phases."]}}